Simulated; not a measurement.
{"reaction": "[Fe(H₂O)₆]³⁺ + NH₃ ⇌ [Fe(NH₃)(H₂O)₅]³⁺ + H₂O", "what": "Binding of NH₃, to give Fe(III) with 1 × ammonia, at a net charge of +3", "ligand": {"name": "ammonia", "as_a_neutral_molecule": "NH₃", "SMILES_without_its_movable_protons,_and_with_its_donors_numbered": "[NH3:1]"}, "about": "An equilibrium in water at 25 °C and infinite dilution, of the sort that decides what wet etches, cleans and polishes dissolve and keep in solution. A complex here has one central atom, and is given in its lowest form found, with whatever number of bound waters that has. Ions and ligands are crossed to fill series, so many of these species would really precipitate, polymerise or react further, or form too slowly to be seen, and none of that is considered.", "series": ["Binding of NH₃, to give M(III) with 1 × ammonia, at a net charge of +3", "Binding of L, with a charge of 0, to give Fe(III) with 1 × L, at a net charge of +3", "Binding of NH₃, to give Fe(III) with n × ammonia, at a net charge of +3"], "method": {"solvent": "There are two models of the water, both inside a continuum. The fuller one gives each solute 12 explicit outer waters, beyond any that are bound to its centre. The other has no outer waters. The continuum has no hydrogen bonds, and hydrates small or highly charged ions too weakly, so without outer waters a reaction that neutralises charge is often too favourable by many powers of ten.", "structures": "The learned potential OrbMol-v2, with a cheap continuum and corrections from DFT, searched the number of bound waters, the donors, the protons' places, the shape and the conformation. The lowest forms were then relaxed in B3LYP-D4 by PySCF, in C-PCM water with SMD's radii, with def2-SVP on H to F, def2-TZVP on heavier atoms (less the main groups' f functions), and diffuse functions on N, chalcogens and halogens. They were ranked by their free energy in ωB97M-V, the main method, less 8 kJ/mol for each bound water, which is our estimate of its gain from outer waters. The lowest was given outer waters, as were any close second and any likely form with one or two more bound waters, which may last only among outer ones. The lowest of those was then taken, by that method and the potential's vibrations, or by DFT's own where those were in doubt. It's used in every method. The model with no outer waters uses the form from which that cluster was begun, which needn't be its own lowest. Except under its clusters, a species is described below as it is with no outer waters.", "outer_waters": "The learned potential searched about 250 arrangements of the outer waters on that form, and B3LYP-D4 relaxed the whole of the likeliest cluster in which the solute keeps its protons and ligands. Its vibrations are from one-sided differences of DFT's forces, less the potential's estimate of their anharmonic error. A solute X has the chemical potential of X(H₂O)₁₂, less that of (H₂O)₁₂ at a twelfth of the liquid's concentration. One minimum so stands for the liquid's many arrangements. Bound waters may come off as it relaxes, which leaves more than 12 outer ones, and those further ones are subtracted at water's own chemical potential. The solute's conformation isn't searched again among the waters, so it may keep an inner hydrogen bond that they would really open. A free ligand, or an ion with only water's ligands, usually has the mean of two or three independent searches. Any CCSD(T) value with outer waters is ωB97M-V's, plus what CCSD(T) changes in the reaction without them, in which each proton is for this counted as H₃O⁺ less H₂O. There is none if a species has another form among the waters.", "free_energies": "All methods share the terms for nuclear motion: a rigid rotor with B3LYP-D4's unscaled harmonic vibrations, from differences of its forces, with Grimme's free-rotor entropy for modes under about 100 cm⁻¹. Small imaginary wavenumbers, which waters' nearly free turns often give, count as real. The terms include the spin's multiplicity and the symmetry number, which for a complex and its clusters is that of its donors on the nearest ideal polyhedron, halved if it's chiral and its ligand isn't. A linear complex has the whole molecule's, if that is larger. Other forms, conformers and orbital degeneracy aren't counted. Solutes are at 1 mol/L, and water is the pure liquid.", "stand_ins": "So it searched again, with a closed-shell element standing in for the centre, for the forms of [Fe(NH₃)(H₂O)₅]³⁺. DFT relaxed both results with the real element, and the second was taken if it was clearly lower or a new form.", "energies": "Final energies are single points by PySCF, in the def2-TZVPD basis with density fitting, in SMD's continuum of water at 25 °C, with SMD18's radii for Br and I and at least 2 Å for each metal. Elements past Kr have def2's scalar-relativistic core potentials, and there is no other relativity, no spin–orbit coupling and no counterpoise correction. The second continuum is C-PCM, with 1.2 times the van der Waals radii (1.32 Å for H, and at least 2.4 Å for metals) and no surface tensions. The values in a vacuum are on the same structures. There most ions with two or more negative charges don't bind their last electrons, which only the basis holds in. Open shells are unrestricted. Several fillings of the centre's open shell were tried where its levels lie close.", "water": "With outer waters, a water molecule's chemical potential is the step from (H₂O)₁₂ to (H₂O)₁₃, by the means of about 16 searches of each. Without them, it's that of one molecule in the continuum, at 55.34 mol/L.", "properties": "Charges, spins and Wiberg's bond orders are of ωB97M-V's orbitals in SMD, in intrinsic atomic orbitals that are built on the free atoms' Hartree–Fock orbitals. The frontier levels are that calculation's too, where the lowest empty one is often a diffuse state, and the dipole is about the centre of mass.", "tests": "Of 464 species that were searched again with twice the starts, 13 came out over 14 kJ/mol lower with outer waters, which is 2.5 powers of ten in a constant, and 13 as much higher. The largest fall was 25 kJ/mol. Of 925 searches of outer waters on ions that had several, 1 ended over 25 kJ/mol above their middle one, or the lower of two. Such a stray is left out, but wouldn't be noticed in a complex with a ligand, which nearly always has only one. In 189 reactions with no outer waters, ωB97M-V/def2-QZVPPD was 2.9 kJ/mol from the main method on average (4.2% of their free energies' mean size). In 189 reactions with no outer waters, ωB97M-V by Psi4 was 0.9 kJ/mol from the main method on average (1.3% of their free energies' mean size).", "runs": "The runs below include those on rival forms, whose warnings needn't apply to the forms that are used."}, "results": [{"model": "with 12 outer waters", "equation": "[Fe(H₂O)₆]³⁺ + NH₃ ⇌ [Fe(NH₃)(H₂O)₅]³⁺ + H₂O", "known_error": "Against 553 binding constants that were measured, or follow from measured constants, ωB97M-V's values with 12 outer waters were 2.5 powers of ten off on average (50% of their mean size), with a mean error of +1.8. The other methods' average misses were: PBE0-D3(BJ) 3.3, r²SCAN-D4 2.9, CCSD(T) 2.5 (on 131). Between like-charged cases that differ only in the ion or the ligand, the 2741 changes were off by 67% of their measured mean size, and 92% of the 1754 of a power of ten or more had the right sign. Within one oxidation state, the 2708 changes were off by 67% of their measured mean size, and 92% of the 1736 of a power of ten or more had the right sign. The check of ωB97M-V, whose marks were 2 powers of ten, 50% and 85%, was missed. For the 270 with a ligand that we class, like this one, as binding by one donor, the mean error was +0.3, with a standard deviation of 1.9. For the 19 with this ion, the mean error was +2.4, with a standard deviation of 4.2. For the 23 with this ligand, the mean error was +1.3, with a standard deviation of 1.1. Too few have this case's charges to give an error for those.", "scatter": "Independent searches of one solute's outer waters scatter by about 6 kJ/mol, which here is a standard deviation of about 1.3 in the value.", "log₁₀ K of binding": {"ωB97M-V": 3.5, "PBE0-D3(BJ)": 4.1, "r²SCAN-D4": 3.1}, "agreement": "The 3 methods agree in sign, and span 1.0, or 29% of ωB97M-V's value. They share the structures and the model of the water, whose errors aren't in that spread."}, {"model": "with no outer waters", "equation": "[Fe(H₂O)₆]³⁺ + NH₃ ⇌ [Fe(NH₃)(H₂O)₅]³⁺ + H₂O", "known_error": "Against 553 binding constants that were measured, or follow from measured constants, ωB97M-V's values with no outer waters were 9.3 powers of ten off on average (185% of their mean size), with a mean error of +9.3. The other methods' average misses were: PBE0-D3(BJ) 10.0, r²SCAN-D4 10.1, LC-ωPBE-D3(BJ) 10.4, CCSD(T) 9.1 (on 188). Between like-charged cases that differ only in the ion or the ligand, the 2741 changes were off by 121% of their measured mean size, and 93% of the 1754 of a power of ten or more had the right sign. Within one oxidation state, the 2708 changes were off by 120% of their measured mean size, and 93% of the 1736 of a power of ten or more had the right sign. The check of ωB97M-V, whose marks were 2 powers of ten, 50% and 85%, was missed. For the 270 with a ligand that we class, like this one, as binding by one donor, the mean error was +6.9, with a standard deviation of 5.1. For the 19 with this ion, the mean error was +18.2, with a standard deviation of 9.7. For the 23 with this ligand, the mean error was +3.0, with a standard deviation of 1.5. Too few have this case's charges to give an error for those.", "log₁₀ K of binding": {"ωB97M-V": 7.2, "PBE0-D3(BJ)": 8.0, "r²SCAN-D4": 7.1, "LC-ωPBE-D3(BJ)": 8.4}, "agreement": "The 4 methods agree in sign, and span 1.3, or 18% of ωB97M-V's value. They share the structures and the model of the water, whose errors aren't in that spread.", "in_another_continuum": {"ωB97M-V in C-PCM": 8.6}}], "free_energy's_parts_kJ_per_mol": {"ωB97M-V energy in a vacuum": -60.4, "ωB97M-V SMD solvation": 13.6, "B3LYP-D4 nuclear motion, with spin and symmetry": 5.7, "total with no outer waters": -41.0, "ωB97M-V change to the model with outer waters": 21.0, "total with 12 outer waters": -20.0}, "species": [{"species": "[Fe(H₂O)₆]³⁺", "spin": "sextet", "spins_tried": ["sextet"], "ωB97M-V_⟨S²⟩": 8.754, "coordination_number": 6, "shape": "octahedral", "bonds_to_the_centre": [{"donor": "H₂O", "B3LYP-D4_lengths_Å": [2.031, 2.032, 2.033, 2.034, 2.035, 2.036], "ωB97M-V_bond_orders": [0.27, 0.26, 0.27, 0.27, 0.27, 0.27]}], "ωB97M-V_charges_e": {"Fe": 2.03, "H₂O, on average": 0.16}, "ωB97M-V_spin_on_the_centre": 4.42, "most_positive_proton": {"on": "O", "ωB97M-V_charge_e": 0.46, "B3LYP-D4_bond_length_Å": 0.974}, "ωB97M-V_levels_eV": {"highest filled": -12.939, "lowest empty": -2.692}, "ωB97M-V_dipole_D": 3.85, "ωB97M-V_SMD_solvation_energy_kJ_per_mol": -1959.8, "B3LYP-D4_zero_point_energy_kJ_per_mol": 389.2, "symmetry_number": 24, "searched": {"relaxations by the learned potential": 264, "constitutions ranked by DFT": 7, "forms that DFT began to relax": 4}, "its_clusters_with_outer_waters": [{"hydrogen_bonds_given_to_the_outer_waters": 12, "hydrogen_bonds_taken_from_them": 2, "ωB97M-V_charge_on_them_e": 1.03, "B3LYP-D4_bonds_to_the_centre_Å": {"H₂O": [2.023, 2.024, 2.038, 2.044, 2.055, 2.057]}, "ωB97M-V_chemical_potential_less_that_with_no_outer_waters_kJ_per_mol": -102.1}, {"hydrogen_bonds_given_to_the_outer_waters": 12, "hydrogen_bonds_taken_from_them": 1, "ωB97M-V_charge_on_them_e": 1.04, "B3LYP-D4_bonds_to_the_centre_Å": {"H₂O": [2.01, 2.022, 2.025, 2.03, 2.066, 2.083]}, "ωB97M-V_chemical_potential_less_that_with_no_outer_waters_kJ_per_mol": -101.3}, {"hydrogen_bonds_given_to_the_outer_waters": 12, "hydrogen_bonds_taken_from_them": 1, "ωB97M-V_charge_on_them_e": 1.06, "B3LYP-D4_bonds_to_the_centre_Å": {"H₂O": [2.021, 2.022, 2.025, 2.046, 2.066, 2.074]}, "ωB97M-V_chemical_potential_less_that_with_no_outer_waters_kJ_per_mol": -102.6}]}, {"species": "NH₃", "spin": "singlet", "most_positive_proton": {"on": "N", "ωB97M-V_charge_e": 0.304, "B3LYP-D4_bond_length_Å": 1.023}, "ωB97M-V_most_negative_donor's_charge_e": -0.91, "ωB97M-V_levels_eV": {"highest filled": -10.225, "lowest empty": 1.528}, "ωB97M-V_dipole_D": 2.06, "ωB97M-V_SMD_solvation_energy_kJ_per_mol": -13.8, "B3LYP-D4_zero_point_energy_kJ_per_mol": 88.7, "symmetry_number": 3, "searched": {"relaxations by the learned potential": 88, "constitutions ranked by DFT": 1, "forms that DFT began to relax": 1}, "its_clusters_with_outer_waters": [{"hydrogen_bonds_given_to_the_outer_waters": 0, "hydrogen_bonds_taken_from_them": 1, "ωB97M-V_charge_on_them_e": -0.11, "ωB97M-V_chemical_potential_less_that_with_no_outer_waters_kJ_per_mol": 13.4}, {"hydrogen_bonds_given_to_the_outer_waters": 0, "hydrogen_bonds_taken_from_them": 1, "ωB97M-V_charge_on_them_e": -0.12, "ωB97M-V_chemical_potential_less_that_with_no_outer_waters_kJ_per_mol": 7.4}, {"hydrogen_bonds_given_to_the_outer_waters": 1, "hydrogen_bonds_taken_from_them": 1, "ωB97M-V_charge_on_them_e": -0.1, "ωB97M-V_chemical_potential_less_that_with_no_outer_waters_kJ_per_mol": 12.0}]}, {"species": "[Fe(NH₃)(H₂O)₅]³⁺", "spin": "sextet", "spins_tried": ["sextet"], "ωB97M-V_⟨S²⟩": 8.754, "coordination_number": 6, "shape": "octahedral", "opposite_each_other": ["H₂O and H₂O", "H₂O and H₂O", "H₂O and NH₃"], "bonds_to_the_centre": [{"donor": "NH₃", "B3LYP-D4_lengths_Å": [2.094], "ωB97M-V_bond_orders": [0.33]}, {"donor": "H₂O", "B3LYP-D4_lengths_Å": [2.043, 2.045, 2.046, 2.049, 2.063], "ωB97M-V_bond_orders": [0.26, 0.26, 0.26, 0.25, 0.23]}], "ωB97M-V_charges_e": {"Fe": 2.0, "NH₃": 0.22, "H₂O, on average": 0.15}, "ωB97M-V_spin_on_the_centre": 4.41, "most_positive_proton": {"on": "O", "ωB97M-V_charge_e": 0.459, "B3LYP-D4_bond_length_Å": 0.974}, "ωB97M-V_levels_eV": {"highest filled": -12.102, "lowest empty": -2.554}, "ωB97M-V_dipole_D": 4.46, "ωB97M-V_SMD_solvation_energy_kJ_per_mol": -1929.2, "B3LYP-D4_zero_point_energy_kJ_per_mol": 424.4, "symmetry_number": 4, "searched": {"relaxations by the learned potential": 396, "constitutions ranked by DFT": 10, "forms that DFT began to relax": 11}, "B3LYP-D4_harmonic_wavenumbers_cm⁻¹": "30 64 91 104 105 112 118 137 149 155 172 176 179 182 206 288 306 335 339 344 381 404 429 439 441 448 625 627 650 653 668 685 700 1229 1560 1560 1561 1570 1573 1591 1598 3425 3535 3542 3700 3703 3706 3710 3717 3778 3780 3787 3788 3797", "B3LYP-D4_atoms_Å": "Fe 0.000 0.000 0.000; N 1.859 0.109 0.959; H 2.340 0.986 0.730; H 2.475 -0.664 0.685; H 1.755 0.078 1.980; O 0.612 1.223 -1.518; O 0.527 -1.619 -1.135; O -0.700 -1.254 1.457; O -1.865 -0.059 -0.879; O -0.669 1.634 1.040; H 0.066 1.242 -2.325; H 1.544 1.245 -1.801; H 0.711 -2.467 -0.692; H 1.196 -1.502 -1.833; H -0.105 -1.858 1.935; H -1.517 -1.749 1.267; H -2.625 0.342 -0.421; H -2.173 -0.887 -1.288; H -0.274 2.502 0.844; H -0.762 1.569 2.008", "its_clusters_with_outer_waters": [{"hydrogen_bonds_given_to_the_outer_waters": 11, "hydrogen_bonds_taken_from_them": 1, "ωB97M-V_charge_on_them_e": 0.91, "B3LYP-D4_bonds_to_the_centre_Å": {"NH₃": [2.133], "H₂O": [2.021, 2.028, 2.046, 2.055, 2.057]}, "ωB97M-V_chemical_potential_less_that_with_no_outer_waters_kJ_per_mol": -79.1}], "the_first_cluster's_B3LYP-D4_atoms_Å": "Fe 0.000 0.000 0.000; N 1.700 0.727 1.063; H 1.458 1.540 1.636; H 2.446 1.008 0.417; H 2.084 0.015 1.690; O 0.488 1.254 -1.555; O 1.170 -1.491 -0.793; O -0.472 -1.102 1.635; O -1.560 -0.784 -1.066; O -1.165 1.489 0.715; H 0.288 0.908 -2.470; H 1.459 1.485 -1.577; H 1.799 -1.975 -0.194; H 1.687 -1.273 -1.620; H 0.237 -1.553 2.196; H -1.244 -1.715 1.527; H -2.409 -0.240 -1.125; H -1.440 -1.206 -1.962; H -1.622 2.091 0.071; H -1.814 1.306 1.466; O 3.148 1.451 -1.553; H 3.201 0.667 -2.144; H 3.613 2.166 -2.013; O 1.463 -2.161 3.026; H 1.234 -2.948 3.545; H 2.066 -2.479 2.314; O -2.927 1.107 2.610; H -3.601 0.511 2.200; H -2.570 0.609 3.362; O -3.820 0.532 -1.217; H -3.565 1.476 -1.126; H -4.243 0.259 -0.368; O 2.538 -0.813 -2.991; H 2.998 -1.496 -3.501; H 1.797 -0.487 -3.557; O 0.232 0.210 -4.001; H -0.464 -0.496 -3.994; H 0.070 0.758 -4.783; O 2.935 -2.788 0.788; H 3.828 -2.408 0.744; H 3.047 -3.728 0.571; O -1.613 -1.696 -3.567; H -1.535 -2.630 -3.811; H -2.563 -1.433 -3.709; O -2.676 -2.467 0.896; H -2.750 -3.434 0.867; H -2.394 -2.185 0.001; O -4.101 -0.673 -3.697; H -4.860 -1.276 -3.712; H -4.128 -0.239 -2.812; O -2.591 3.019 -0.991; H -2.994 3.816 -0.611; H -2.154 3.315 -1.806; O -4.601 -0.526 1.202; H -5.492 -0.787 1.480; H -4.068 -1.355 1.156"}], "run_times": ["a search by a learned potential (OrbMol-v2, with a cheap continuum), with single points by B3LYP-D4 in C-PCM water in PySCF, 4 runs (3 to 23 atoms): 18 to 255 s each on 8 vCPUs (AMD EPYC, Intel Xeon).", "relaxation of the likeliest forms by B3LYP-D4 in C-PCM water, in PySCF, 3 runs (20 to 23 atoms): 412 to 811 s each on 8 vCPUs (AMD EPYC).", "a search by a learned potential (OrbMol-v2, with a cheap continuum), with single points and forces by B3LYP-D4 in C-PCM water in PySCF, 2 runs (22 to 23 atoms): 166 to 345 s each on 8 vCPUs (AMD EPYC).", "relaxation of the likeliest forms by B3LYP-D4 in C-PCM water, in PySCF, 2 runs (3 to 4 atoms): 17 to 23 s each on 4 vCPUs (AMD EPYC).", "vibrations by B3LYP-D4 in C-PCM water, in PySCF, 2 runs (3 to 4 atoms): 5 to 7 s each on 4 vCPUs (AMD EPYC).", "def2-TZVPD single points in PySCF, in four functionals in SMD water, and in ωB97M-V also in C-PCM and a vacuum, 9 runs (3 to 23 atoms): 11 to 1,262 s each on 4 vCPUs (AMD EPYC, Intel Xeon).", "vibrations by B3LYP-D4 in C-PCM water, in PySCF, 2 runs (19 to 20 atoms): 302 to 380 s each on 16 vCPUs (AMD EPYC).", "a search of outer waters by a learned potential (OrbMol-v2, with a cheap continuum), 7 runs (40 to 56 atoms): 514 to 1,324 s each on 32 vCPUs (AMD EPYC).", "relaxation with outer waters by B3LYP-D4 in C-PCM water, in PySCF, 7 runs (40 to 56 atoms): 252 to 1,549 s each on 16 vCPUs (AMD EPYC, Intel Xeon).", "vibrations with outer waters by B3LYP-D4 in C-PCM water, in PySCF, 15 runs (40 to 56 atoms): 763 to 2,488 s each on 32 vCPUs (AMD EPYC, Intel Xeon).", "def2-TZVPD single points in PySCF, in three functionals in SMD water, 4 runs (55 to 56 atoms): 1,292 to 1,897 s each on 16 vCPUs (AMD EPYC).", "def2-TZVPD single points in PySCF, in three functionals in SMD water, 3 runs (40 atoms): 663 to 699 s each on 8 vCPUs (AMD EPYC).", "a search by a learned potential (OrbMol-v2, with a cheap continuum and a closed-shell stand-in for the centre), with single points and forces by B3LYP-D4 in C-PCM water in PySCF (20 atoms): 226 s on 8 vCPUs (AMD EPYC)."]}